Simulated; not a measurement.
{"formula": "Mn2FeO5", "space_group": "Cmcm", "property": "lattice thermal conductivity", "of": {"temperature_K": 300}, "method": {"name": "harmonic phonons by finite displacements in r²SCAN+U", "program": "Our DFT code for the forces and phonopy 4.13 for the interpolation, with our own scripts for the force constants and sums", "known_error": "In our tests of r²SCAN, 11 of 136 crystals with a measured structure had an imaginary mode, and in 7 crystals whose lowest mode was at 20i to 73i cm⁻¹, VASP's lay within 9 cm⁻¹ of it."}, "notes": ["The electrons are smeared by 0.15 eV, which weakens any anomaly that comes from the Fermi surface.", "r²SCAN can invent an imaginary mode in a magnetic metal: in our test it gave a stable ferromagnet (hcp Co) a large one, in two programs.", "The k-points can move a metal's low modes far: in our tests a denser mesh raised one by half in one metal, and made a large imaginary one real in another.", "Wavevectors q are in the reciprocal axes of the conventional cell.", "The remaining notes are on the crystal's structure and ground state.", "r²SCAN+U can choose the wrong magnetic order, or give one to a crystal that really has none."], "caution": "Some of these results are doubtful; see the notes after them.", "values": {"conductivity_W_per_m_K": null}, "structure": {"cell": {"a": 3.872, "b": 9.525, "c": 9.56}, "sites": [["Mn", "8f", 0, 0.1381, 0.0596], ["Fe", "4c", 0, 0.8005, 0.25], ["O", "4c", 0, 0.2247, 0.25], ["O", "8f", 0, 0.0518, 0.615], ["O", "8f", 0, 0.3149, 0.5587]], "relaxed_in": "r²SCAN+U (U = 1.7 eV on Mn and 2.5 eV on Fe)", "starting_structure": "a calculated one from the Open Quantum Materials Database"}, "ground_state": {"method": "r²SCAN+U", "program": "our DFT code", "energy_above_hull_meV_per_atom": 54, "magnetic_order": "ferrimagnetic"}, "notes_on_the_results": {"notes": ["No conductivity was calculated, since the Boltzmann equation needs every phonon to be real.", "The imaginary modes weren't calculated again with more k-points, although too few can make one where the bands are steep.", "There are imaginary modes at 2 of the 6 wavevectors that were calculated. The lowest calculated mode is 223i cm⁻¹ at q = (1/2, 1/2, 0). It has 63% of its kinetic energy on O and 30% on Mn. O moves furthest. So the crystal, as calculated, would distort at 0 K, unless zero-point motion prevents it. Heat can make such a structure stable, which harmonic phonons can't show.", "The remaining notes are on the crystal's structure and ground state.", "The crystal comes out as a metal with its U, which suits insulators: a U favours moments, and an order of charges or orbitals that would open a gap can be missed."]}, "run_times": {"this_property": ["Our DFT code, r²SCAN+U single point, 66 runs (spin-polarised): from 16 s (16 atoms, 240 k-points) to 1.9 min (32 atoms, 120 k-points) on 16 vCPUs, summing to 80 min.", "phonopy, phonon spectrum and thermal properties from given force constants (16 atoms): 2 s on 4 vCPUs (AMD EPYC).", "phonopy, phonon density of states from given force constants (16 atoms): 2 s on 4 vCPUs (AMD EPYC).", "Together these used 21 vCPU-hours."]}}